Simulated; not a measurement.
{"formula": "RhSi3As2", "space_group": "P1", "property": "elastic stiffness", "method": {"name": "r²SCAN, from the stresses under strains of about 1% with the atoms relaxed, at 0 K", "program": "dft", "known_error": "In our tests of r²SCAN on semiconductors and insulators without moments, the bulk modulus was typically 6% from the measured one (167 crystals), and the shear modulus 4%, mostly too high (57)."}, "notes": ["The constants are the independent ones, in Voigt's notation, with x along a and y in the plane of a and b.", "The first three moduli are a polycrystal's, as Hill's means of Reuss's and Voigt's bounds, and they give the sound speeds and the Debye temperature. The hydrostatic bulk modulus is a single crystal's, in the limit of zero pressure. The minimum conductivity is Cahill's estimate of what vibrations alone would carry in the same solid fully disordered, at high temperature, and isn't the crystal's.", "An elastically stable crystal can still have unstable vibrations."], "structure": {"cell": {"a": 5.244, "b": 5.693, "c": 7.748, "alpha": 95.5, "beta": 92.98, "gamma": 109.57}, "sites": [["Rh", "1a", 0, 0, 0], ["Rh", "1a", 0.1199, 0.2447, 0.3812], ["Si", "1a", 0.1827, 0.7357, 0.8247], ["Si", "1a", 0.3384, 0.0161, 0.2134], ["Si", "1a", 0.4621, 0.2827, 0.6188], ["Si", "1a", 0.7131, 0.6145, 0.0749], ["Si", "1a", 0.7811, 0.2516, 0.1603], ["Si", "1a", 0.8212, 0.8881, 0.4824], ["As", "1a", 0.3144, 0.3939, 0.889], ["As", "1a", 0.4284, 0.6604, 0.2974], ["As", "1a", 0.6249, 0.9789, 0.7437], ["As", "1a", 0.9144, 0.5305, 0.5597]], "relaxed_in": "r²SCAN", "starting_structure": "a calculated one from the Alexandria database"}, "values": {"bulk_modulus_GPa": 113, "shear_modulus_GPa": 75.4, "young_modulus_GPa": 185, "poisson_ratio": 0.23, "elastically_stable": true, "elastic_constants_GPa": {"C11": 208, "C12": 73.8, "C13": 83.2, "C22": 245, "C23": 46.9, "C33": 173, "C44": 68.9, "C55": 97.8, "C66": 96.5, "C14": 4.8, "C15": 4.6, "C16": -16.7, "C24": -32.3, "C25": -19.3, "C26": 11.7, "C34": 9.9, "C35": 9.0, "C36": -8.0, "C45": -11.0, "C46": -16.7, "C56": 1.8}, "density_g_per_cm3": 5.18, "hydrostatic_bulk_modulus_GPa": 112, "bulk_modulus_bounds_GPa": [112, 115], "shear_modulus_bounds_GPa": [69.9, 80.8], "universal_anisotropy_index": 0.8, "bulk_over_shear_modulus": 1.51, "young_moduli_along_x_y_z_GPa": [153, 190, 135], "linear_compressibilities_along_x_y_z_per_TPa": [2.3, 2.71, 3.92], "longitudinal_sound_speed_km_per_s": 6.43, "transverse_sound_speed_km_per_s": 3.81, "mean_sound_speed_km_per_s": 4.22, "debye_temperature_K": 480, "minimum_lattice_thermal_conductivity_W_per_m_K": 1.1}, "ground_state": {"method": "r²SCAN", "program": "dft", "energy_above_hull_meV_per_atom": 77, "magnetic_order": "none"}, "notes_on_the_results": {"notes": ["The remaining notes are on the crystal's structure and ground state.", "At its size, the gap in r²SCAN is typically 20 to 40% too narrow, by our tests, and can be under half the real one."]}, "run_times": {"this_property": ["r²SCAN relaxation in a fixed cell for the elastic constants, 12 runs (12 atoms, 280 k-points): from 51 s (4 steps) to 77 s (5 steps) on 16 vCPUs (AMD EPYC), summing to 13 min."]}}